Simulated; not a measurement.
{"molecule": "GaMe2(NMe2)", "what": "The cross section and rate for the ionisation of (dimethylamido)dimethylgallium by electrons, with its polarisability, in the gas", "formula": "C4H12GaN", "ligands": {"Me": "methyl", "NMe2": "dimethylamido"}, "about": "Each species is calculated as one molecule in vacuum, in its lowest form found. Molecules are chosen to fill series, and some have never been made.", "series": ["The ions of MMe2(NMe2), in the gas", "The ions of Ga(NMe2)X2, in the gas", "The ions of GaMe2X, in the gas", "The ions of GaMeₙ(NMe2), in the gas", "The ions of GaMe₃₋ₙ(NMe2)ₙ, in the gas"], "method": {"structure": "The lowest form found of the neutral, a singlet, from starts that the learned potential OrbMol-v2 proposed. It was relaxed in ωB97X-D3(BJ), in PySCF.", "cross_section": "The binary-encounter-Bethe (BEB) model of Kim and Rudd (Phys. Rev. A 50, 3954), a formula with no fitted constant, on the binding and kinetic energies of Hartree–Fock orbitals from PySCF 2.15.1. Those are in def2-TZVP. The level with the largest share (100%) of the orbital that ωB97X-D3(BJ)'s ion lacks is moved to ωB97M-V's vertical ionisation energy, as is any that lies above that, and the others keep Hartree–Fock's energies, which are often too deep. The rates depend strongly on those levels, so they're rougher than the peak. It's the total over all the ions that a collision gives, but leaves out excitation followed by autoionisation. Orbitals of like energies are listed together. Atoms beyond Ne have that basis uncontracted, and SBKJC core potentials, after Huo and Kim (Chem. Phys. Lett. 319, 576). Ionisation from those cores is left out.", "on_G₀W₀'s_levels": "The same sum, on ωB97X-D3(BJ)'s orbitals in that basis, with their binding energies from PySCF's G₀W₀ (density-fitted, by analytic continuation), and with no level moved. Each estimates a band of the photoelectron spectrum, without spin–orbit coupling, though beyond about 20 eV a real band often breaks up into satellites. Levels that DFT puts deeper than 40 eV only keep DFT's energies, and are marked so. A level's make-up is Löwdin's, in the free atoms' orbitals.", "dipole_and_polarisability": "ωB97M-V without its VV10 term, in PySCF, with all electrons in x2c-TZVPPall and diffuse functions. The polarisability is the electronic part alone, from the dipole in small static fields."}, "checks_against_measurements": ["On 13 measured peak cross sections of main-group molecules (etchants, CO2 and halides of Si, Ga, Ge and Sn), BEB on Hartree–Fock's levels is off by a mean of 1.54 Å² (20.6%), and it misses the limits that were set beforehand (20% in values, 50% in their differences, and 85% of those with the right sign). Its mean signed error is -9.8%, and its largest is 3.71 Å². Its differences between related molecules are 38% off, and 10 of the 11 that are clearly not zero have the right sign. On those 13, BEB on G₀W₀'s levels is off by 22.7%, and misses the limits too. On 7 more (alcohols, oxides of nitrogen and C2H2), which are too few to judge, the two are off by 12.5% and 20.6%, or 16.1% and 19.5% with a rough value for SiMe4.", "The rates, and the cross sections away from the peak, aren't checked.", "On 240 measured photoelectron bands up to 20 eV, of 50 small closed-shell molecules with no metal (matched in order), G₀W₀ is off by a mean of 0.24 eV (1.6%) and at most 1.0 eV, which passes the limit of 3% that was set beforehand. On 58 measured first bands of closed shells, many with heavy atoms, G₀W₀ is off by a mean of 0.15 eV (1.3%) and at most 0.5 eV, which passes the limit of 3% that was set beforehand. Radicals' aren't checked.", "On 16 measured polarisabilities (of hydrides, halides, three metallocenes and OsO4), ωB97M-V is off by a mean of 0.31 Å³ (3.6%), which passes the limit of 6% that was set beforehand, as do its trends. It had no case like this one, so this counts as unchecked."], "vertical_ionisation_energy_eV": {"ωB97M-V": 7.89, "PBE0-D3(BJ)": 7.74, "r²SCAN-D4": 7.69, "B2GP-PLYP-D3(BJ)": 7.91, "CCSD(T)": 8.0}, "Hartree–Fock_orbitals_[binding_eV,kinetic_eV,electrons]": [[9.0, 41.0, 2, "moved to the ionisation energy"], [10.5, 34.7, 2], [11.5, 43.2, 2], [13.5, 33.4, 2], [14.2, 27.9, 4], [14.6, 26.0, 8], [16.0, 34.2, 2], [16.4, 26.3, 2], [17.2, 29.7, 2], [22.2, 42.8, 2], [24.8, 38.0, 4], [25.5, 36.6, 2], [30.7, 259.1, 2], [31.1, 347.3, 8], [32.2, 133.7, 2], [122.2, 166.7, 6], [178.2, 88.6, 2], [305.3, 436.0, 8], [422.3, 601.9, 2]], "BEB_cross_section_Å²": {"8 eV": 0.0215, "10 eV": 0.425, "12 eV": 1.01, "15 eV": 2.31, "20 eV": 6.04, "30 eV": 11.4, "50 eV": 15.9, "70 eV": 16.9, "100 eV": 16.5, "200 eV": 13.2, "500 eV": 7.93, "1000 eV": 4.89}, "its_peak": {"eV": 75, "Å²": 16.9}, "BEB_rate_coefficient_for_Maxwellian_electrons_m³_per_s": {"kT = 2 eV": {"value": 5.9e-16, "with_the_methods'_highest_and_lowest_ionisation_energies": [5.5e-16, 6.5e-16]}, "kT = 3 eV": {"value": 3.9e-15, "with_the_methods'_highest_and_lowest_ionisation_energies": [3.7e-15, 4.1e-15]}, "kT = 5 eV": {"value": 2.3e-14, "with_the_methods'_highest_and_lowest_ionisation_energies": [2.2e-14, 2.3e-14]}, "kT = 10 eV": {"value": 1.2e-13, "with_the_methods'_highest_and_lowest_ionisation_energies": [1.1e-13, 1.2e-13]}}, "on_G₀W₀'s_levels": {"G₀W₀_levels_[binding_eV,kinetic_eV,electrons,make-up]": [[8.2, 42.4, 2, "68% N 2p"], [9.9, 37.3, 2, "73% C 2p"], [10.7, 47.7, 2, "37% C 2p, 33% N 2p"], [12.8, 33.7, 2, "53% C 2p, 35% H 1s"], [13.5, 28.6, 4, "57% C 2p, 33% H 1s"], [13.8, 26.9, 8, "58% C 2p, 35% H 1s"], [14.9, 36.0, 2, "49% C 2p, 28% N 2p"], [15.2, 26.7, 2, "52% C 2p, 25% H 1s"], [16.0, 31.0, 2, "42% C 2p, 26% N 2p"], [19.8, 48.9, 2, "31% H 1s, 22% C 2s"], [21.8, 52.1, 4, "48% C 2s, 36% H 1s"], [22.6, 38.4, 2, "47% C 2s, 32% H 1s"], [25.2, 339.2, 10, "96% Ga 3d"], [27.2, 58.1, 2, "43% N 2s, 24% C 2s"], [104.4, 165.6, 6, "100% Ga 3p", "DFT's"], [155.2, 87.9, 2, "99% Ga 3s", "DFT's"], [279.4, 435.5, 8, "99% C 1s", "DFT's"], [391.4, 601.4, 2, "100% N 1s", "DFT's"]], "BEB_cross_section_Å²": {"10 eV": 0.332, "12 eV": 1.04, "15 eV": 2.76, "20 eV": 6.94, "30 eV": 12.8, "50 eV": 17.5, "70 eV": 18.5, "100 eV": 18.0, "200 eV": 14.4, "500 eV": 8.67, "1000 eV": 5.35}, "its_peak": {"eV": 74, "Å²": 18.5}, "BEB_rate_coefficient_for_Maxwellian_electrons_m³_per_s": {"kT = 2 eV": 5.9e-16, "kT = 3 eV": 4.2e-15, "kT = 5 eV": 2.6e-14, "kT = 10 eV": 1.3e-13}, "agreement": "Its first level, at 8.19 eV, is 4% above ωB97M-V's vertical ionisation energy. Its peak is 10% above that on Hartree–Fock's levels, and its rate at kT = 3 eV is 9% above theirs."}, "in_ωB97M-V": {"dipole_moment_D": 0.19, "mean_polarisability_Å³": 13.5}, "atoms_in_ωB97X-D3(BJ)_Å": "Ga 0.000 0.000 0.000; C 0.489 -1.540 1.121; H 1.146 -1.227 1.948; H -0.395 -2.030 1.555; H 1.041 -2.290 0.533; C -1.806 0.693 -0.351; H -1.890 1.743 -0.028; H -2.032 0.666 -1.429; H -2.579 0.111 0.174; C 1.199 2.037 -1.667; N 1.382 0.889 -0.807; C 2.771 0.517 -0.648; H 1.593 1.854 -2.687; H 1.720 2.934 -1.275; H 0.131 2.287 -1.762; H 2.867 -0.358 0.013; H 3.369 1.339 -0.205; H 3.243 0.260 -1.617", "run_times": ["ωB97X-D3(BJ) relaxations of a neutral species, with its vibrations, and its single points in four functionals and with spin–orbit coupling, and its ions at that structure, its Hartree–Fock orbitals and its dipole in small fields, in PySCF (18 atoms): 731 s on 8 vCPUs (AMD EPYC).", "ωB97X-D3(BJ) single points of a neutral and its cation, with the neutral's Hartree–Fock orbitals and G0W0 levels, in PySCF (18 atoms): 133 s on 4 vCPUs (AMD EPYC)."]}